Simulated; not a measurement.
{"formula": "La2MoO6", "space_group": "I-42m", "property": "surface energy and band edges", "of": {"face": "(1 0 2)", "termination": "O (out of LaO), with La (out of LaO) at 0.84 Å and O at 1.00 Å beneath it as cut"}, "method": {"name": "r²SCAN on a slab, with HSE06 for the band edges that are marked so", "program": "dft", "known_error": "In our tests on ten faces, ionisation energies were on average 0.4 eV off in HSE06 and 0.8 in r²SCAN, and up to 1.1 and 1.7 too low (MgO), and seven faces' affinities 0.3 and 0.4 eV off on average, and up to 0.9 and 1.2; the surface energy is untested."}, "notes": ["The band edges are the crystal's own, and leave out the face's states in the gap.", "The cut isn't flat, but goes round some atoms.", "The cut breaks 10.2 La–O (2.43 to 2.46 Å) bonds per nm², for the two new faces together.", "The slab is bare and stoichiometric. A learned potential (PET-OMat) chose its cut and starting positions, from which r²SCAN relaxed it, with its middle held. A reconstruction may have been missed.", "The remaining notes are on the crystal's structure and ground state.", "A real form can lie above another if it is made at high pressure or temperature. DFT can also misrank two forms, as r²SCAN puts rutile above anatase, and hcp Co above bcc.", "In a wide-gap oxide of Ti, V, Nb, Ta, Mo or W, the gap in r²SCAN is typically 0 to 15% below the measured edge of absorption, by our tests."], "caution": "Some of these results are doubtful; see the notes after them.", "values": {"surface_energy_J_per_m2": 0.62, "ionisation_energy_eV": 6.5, "electron_affinity_eV": 2.53, "ionisation_energy_hse06_eV": 7.18, "electron_affinity_hse06_eV": 2.17, "gap_at_face_eV": 3.63, "filled_surface_states_above_valence_top_eV": 0.23, "empty_surface_states_below_conduction_bottom_eV": 0.11, "tensile_surface_stress_averaged_over_directions_N_per_m": 2.1, "outer_atoms_move_out_from_slab_middle_A": {"O": -0.41}}, "structure": {"cell": {"a": 4.289, "c": 16.211}, "sites": [["La", "4e", 0, 0, 0.3202], ["Mo", "2a", 0, 0, 0], ["O", "4d", 0, 0.5, 0.25], ["O", "8i", 0.231, 0.231, 0.0662]], "relaxed_in": "r²SCAN", "starting_structure": "a calculated one from the Materials Project", "slab": {"atoms": 81, "thickness_A": 17.1, "surface_cell": {"a": 4.29, "b": 18.34, "gamma": 90.0}}}, "ground_state": {"method": "r²SCAN", "program": "dft", "energy_above_hull_meV_per_atom": 84, "magnetic_order": "none"}, "notes_on_the_results": {"notes": ["Relaxing moves O atoms by up to 1.1 Å, so the values are of a face that has rearranged, and may no longer end as it was cut.", "The remaining notes are on the crystal's structure and ground state.", "The crystal lies 84 meV per atom above another structure of this formula, one from the Materials Project in space group I4_1/acd."]}, "run_times": {"this_property": ["The learned potential PET-OMat, first guess at the structure, which DFT may not use (9 atoms): 12 s on 4 vCPUs (AMD EPYC).", "The learned potential PET-OMat, screening and relaxations of candidate slabs, 3 runs (at most 128 atoms): from 77 s (1 face) to 12 min (12 faces) on 16 vCPUs (AMD EPYC), summing to 16 min.", "r²SCAN relaxation in a fixed cell, 5 runs (cell with vacuum): from 19 s (27 atoms, 8 k-points, 7 steps) to 1.8 min (36 atoms, 8 k-points, 23 steps) on 16 vCPUs, summing to 4.5 min.", "r²SCAN single point, 4 runs (cell with vacuum): from 24 s (45 atoms, 15 k-points) to 54 s (81 atoms, 10 k-points) on 16 vCPUs, summing to 2.5 min.", "r²SCAN single point, 6 runs: from 8 s (9 atoms, 90 k-points) to 53 s (54 atoms, 3 k-points, cell with vacuum) on 4 vCPUs, summing to 2.5 min.", "r²SCAN single point with band energies, 2 runs (cell with vacuum): 64 s (45 atoms, 15 k-points, bands at 32 k-points) and 2.0 min (81 atoms, 10 k-points, bands at 15 k-points) on 16 vCPUs (AMD EPYC).", "r²SCAN single point with band energies (9 atoms, 75 k-points, bands at 1 k-point): 4 s on 4 vCPUs (AMD EPYC).", "HSE06 single point with band energies (9 atoms, 75 k-points, bands at 5 k-points): 16 s on 16 vCPUs (AMD EPYC).", "HSE06 single point, 2 runs (cell with vacuum): 5.3 min (27 atoms, 9 k-points) and 29 min (54 atoms, 3 k-points) on 16 vCPUs.", "Together these used 17 vCPU-hours.", "These runs were for 3 cuts of its faces together."]}}